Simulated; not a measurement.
{"material": "amorphous Ti₅₆Zr₃₅Al₉ oxide", "nominal_atomic_percent": {"Al": 3.05, "O": 66.16, "Ti": 18.95, "Zr": 11.84}, "how_its_cells_were_made": "The learned potential PET-MAD-S 1.6 cooled 6 melts of about 100 atoms (starting temperature 3300 to 3700 K) at 72 to 82 K/ps, with its pressure corrected to DFT's, to 45% of their starting temperature, and then to 300 K in a few ps. VASP, in r²SCAN+rVV10 without spin, then relaxed each glass's atoms and volume at 0 K. Springs kept the hot anions from pairing. So fast a quench leaves more disorder than a real glass has, and the composition may really crystallise or unmix.", "cell": "Number 2 of 6. One cell's values scatter about the glass's.", "atoms_in_the_cell": {"Al": 2, "O": 65, "Ti": 19, "Zr": 12}, "structure": {"method": "A learned potential's quench, last relaxed in r²SCAN+rVV10 by our DFT code.", "cubic_cell_side_angstrom": 10.449, "positions_angstrom": {"Al": [[9.04, 4.51, 1.74], [2.39, 0.36, 7.98]], "O": [[6.04, 4.82, 8.76], [5.42, 10.44, 9.67], [4.7, 3.69, 6.47], [2.04, 1.93, 4.37], [9.59, 10.21, 3.69], [8.7, 8.13, 6.61], [0.1, 10.12, 9.62], [8.49, 4.9, 3.37], [2.05, 3.08, 6.94], [4.48, 2.7, 0.15], [5.08, 5.19, 1.31], [6.78, 6.21, 6.74], [6.0, 4.44, 3.87], [7.69, 3.74, 6.66], [8.2, 5.56, 0.64], [3.68, 0.95, 6.88], [6.47, 7.46, 9.83], [1.66, 5.83, 7.51], [4.29, 9.54, 4.02], [5.94, 6.99, 3.0], [6.53, 2.19, 2.06], [0.19, 5.22, 2.08], [9.0, 5.59, 5.53], [2.7, 0.94, 9.65], [2.84, 8.08, 6.02], [0.8, 2.69, 9.5], [5.46, 9.08, 1.33], [8.1, 9.02, 8.94], [6.22, 1.74, 8.13], [0.63, 7.61, 2.88], [0.49, 4.54, 4.51], [10.06, 0.56, 1.36], [3.41, 7.35, 0.17], [9.03, 2.85, 1.27], [5.71, 8.84, 7.52], [8.91, 1.03, 8.28], [0.01, 7.29, 0.15], [7.73, 2.26, 4.48], [0.65, 8.07, 7.87], [8.66, 7.51, 3.87], [3.5, 0.46, 1.79], [0.98, 0.24, 6.93], [7.18, 10.07, 3.29], [1.73, 9.92, 4.13], [4.83, 6.13, 5.23], [4.54, 1.81, 4.28], [6.36, 0.45, 6.04], [8.98, 0.03, 5.96], [9.97, 4.55, 8.0], [10.05, 2.4, 3.59], [6.61, 8.32, 4.97], [3.03, 9.21, 8.57], [3.15, 4.12, 4.28], [8.53, 6.42, 8.55], [7.98, 3.13, 9.45], [8.45, 8.64, 0.99], [3.11, 7.3, 3.1], [0.63, 7.1, 5.22], [2.59, 5.06, 2.09], [4.08, 6.48, 8.06], [1.83, 2.63, 1.69], [2.62, 4.37, 9.64], [7.65, 0.64, 0.43], [1.76, 9.02, 1.06], [9.84, 2.44, 6.1]], "Ti": [[9.28, 3.69, 4.94], [1.35, 4.1, 8.26], [2.55, 7.6, 7.67], [7.85, 4.54, 8.3], [8.28, 9.18, 4.68], [10.09, 6.24, 3.8], [7.13, 7.84, 7.78], [5.06, 5.46, 6.87], [3.28, 0.54, 3.53], [5.31, 0.23, 7.44], [8.63, 7.08, 10.34], [3.37, 2.78, 5.7], [5.76, 8.82, 3.31], [2.0, 8.11, 4.34], [1.63, 3.75, 3.14], [10.44, 9.31, 0.76], [2.64, 2.66, 0.06], [6.85, 9.37, 0.12], [6.09, 2.66, 3.71]], "Zr": [[8.52, 1.23, 2.56], [7.05, 6.24, 4.6], [3.59, 9.59, 0.21], [7.81, 1.71, 6.72], [4.94, 6.03, 10.07], [6.23, 2.03, 10.16], [1.73, 6.78, 1.37], [10.16, 6.42, 7.05], [0.32, 0.91, 4.95], [9.76, 9.65, 7.72], [9.63, 1.7, 10.06], [4.31, 5.57, 3.16]]}}, "density": {"method": "The volume that VASP's r²SCAN+rVV10 gave after the learned potential's quench.", "known_error": "It was 4% from the measured density (root mean square) in 45 oxide glasses and dense films.", "g_per_cm3": 4.51}, "thermal_conductivity": {"method": "Calculated by the harmonic theory of Allen and Feldman, in r²SCAN+rVV10 without spin, by our plane-wave PAW DFT code. That relaxed the cell's atoms again at its volume, to 0.003 eV/Å, and found its force constants by perturbation theory, at 500 eV and Γ. They were interpolated to 4×4×4 wavevectors, with the long-ranged forces of the Born charges. A mode's diffusivity sums its couplings to the others by the heat flux, and we gave that sum's delta function a Gaussian's standard deviation of 1.3 meV, which is four spacings of the lower half of the modes. The modes have Bose–Einstein statistics, and the structure is frozen at every temperature. Anharmonicity, the long free paths of sound waves, any electrons' heat and a film's interfaces are left out.", "known_error": "It usually reads low, and it failed its check on films. For about 55 bulk oxide glasses at room temperature, it gave a median 0.8 of the measured value, and 0.65 to 1.1 for eight in ten. About a quarter of those were measured as diffusivities, which we multiplied by our own heat capacities. For 19 oxide and nitride films the median was 0.8 too, but that range was 0.5 to 1.6, and it predicted the changes between one laboratory's films no better than assuming none. In–Zn and In–Ga–Zn oxides read 0.45 to 0.75, and no oxide of Hf or Zr could be checked. Other temperatures are nearly unchecked, and the cold values can be much lower still, as Si₃N₄'s was at 100 K.", "at_300_k_w_per_m_k": 1.09, "along_x_y_and_z_at_300_k_w_per_m_k": [1.08, 1.18, 1.02], "by_temperature_w_per_m_k": {"100 K": 0.495, "150 K": 0.721, "200 K": 0.887, "250 K": 1.01, "300 K": 1.09, "400 K": 1.2, "500 K": 1.26, "600 K": 1.3}}, "dielectric_response": {"method": "Perturbation theory in r²SCAN+rVV10 by our DFT code, on a shifted 2×2×2 mesh, with the ions' part from the harmonic modes at Γ. One soft mode can dominate that part in a cell.", "known_error": "These weren't themselves checked against measurements. In 356 oxide cells both constants were a median 2% above those of a method in VASP, whose static constant erred by about 25% against measured oxides. That one was 1.6 to 1.8 times too high for five of nine films with much La or Zr, and only 0.4 to 0.6 of the four highest measured constants, those of Nb₂O₅, SrTa₂O₆, LaLuO₃ and a bismuth borate.", "electronic_dielectric_constant": 5.0, "static_dielectric_constant": 21.9, "mean_born_charges_e": {"Al": 3.16, "O": -2.51, "Ti": 4.88, "Zr": 5.34}}, "run_times": ["r²SCAN+rVV10 relaxation, perturbation theory with a field and Allen–Feldman sums in our DFT code (98 atoms): 467 s on 16 vCPUs (AMD EPYC)."]}